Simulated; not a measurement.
{"formula": "C12H10ClNO2Ru", "space_group": "P-1", "property": "band gap under pressure", "method": {"name": "r²SCAN+rVV10, from cells of slightly less and more volume with the shape and atoms relaxed, at 0 K", "program": "dft", "known_error": "In our tests of r²SCAN on nine mostly stiff crystals without moments, the gap's dE/d ln V was on average 1.0 eV from the measured one and its dE/dP 7 meV per GPa, though a soft crystal's error per GPa can be many times that."}, "notes": ["Its molecules, chains or layers are only weakly bound to one another, so the modulus, and any slope per GPa, is rough.", "The remaining notes are on the crystal's structure and ground state.", "In a crystal of molecules, the gap in r²SCAN+rVV10 was typically 35 to 45% narrower than by G₀W₀ in our tests."], "caution": "Some of these results are doubtful; see the notes after them.", "values": {"gap_slope_with_pressure_meV_per_GPa": 1.4, "gap_slope_with_log_volume_eV": -0.02, "least_direct_gap_slope_with_log_volume_eV": 0.14, "hydrostatic_bulk_modulus_GPa": 15.2}, "structure": {"cell": {"a": 6.258, "b": 8.568, "c": 10.73, "alpha": 75.02, "beta": 76.97, "gamma": 78.79}, "sites": [["N", "2i", 0.2239, 0.2552, 0.3631], ["H", "2i", 0.0595, 0.7738, 0.0225], ["H", "2i", 0.0188, 0.9704, 0.1556], ["H", "2i", 0.2181, 0.0076, 0.4377], ["H", "2i", 0.2116, 0.4184, 0.8924], ["H", "2i", 0.2788, 0.0105, 0.6545], ["H", "2i", 0.2807, 0.5314, 0.5207], ["H", "2i", 0.3148, 0.2803, 0.7007], ["H", "2i", 0.3613, 0.9176, 0.2411], ["H", "2i", 0.3639, 0.8779, 0.8424], ["H", "2i", 0.437, 0.6343, 0.0174], ["Ru", "2i", 0.1714, 0.267, 0.1765], ["C", "2i", 0.0978, 0.1945, 0.0106], ["C", "2i", 0.1402, 0.0525, 0.1116], ["C", "2i", 0.215, 0.543, 0.275], ["C", "2i", 0.236, 0.1205, 0.4594], ["C", "2i", 0.2403, 0.3989, 0.3866], ["C", "2i", 0.27, 0.1247, 0.5817], ["C", "2i", 0.2518, 0.305, 0.9618], ["C", "2i", 0.2724, 0.4121, 0.5067], ["C", "2i", 0.2893, 0.2723, 0.6061], ["C", "2i", 0.3371, 0.0228, 0.1617], ["C", "2i", 0.4504, 0.2758, 0.014], ["C", "2i", 0.4935, 0.1351, 0.1124], ["O", "2i", 0.1702, 0.5095, 0.1736], ["O", "2i", 0.2334, 0.6804, 0.2821], ["Cl", "2i", 0.2153, 0.692, 0.7226]], "relaxed_in": "r²SCAN+rVV10", "starting_structure": "a measured one from the Crystallography Open Database"}, "ground_state": {"method": "r²SCAN+rVV10", "program": "dft", "energy_above_hull_meV_per_atom": 227, "band_gap_eV": 2.48, "magnetic_order": "none"}, "notes_on_the_results": {"notes": ["With 2% less and more volume (steps of 0.02 in ln V), and the shape and atoms relaxed, the pressure changes by +0.33 and −0.28 GPa, which is a bulk modulus of 15.2 GPa. Each 1% of volume changes a by 0.43%, b by 0.25% and c by 0.28%, and the angles too.", "The r²SCAN+rVV10 gap changes by −1 meV when squeezed and by −1 meV when stretched, so dE/d ln V is −0.02 eV and dE/dP is 1.4 meV per GPa. The two sides differ, so that slope is rough.", "The least direct gap changes by −3 meV when squeezed and by +3 meV when stretched, so its dE/d ln V is 0.14 eV and its dE/dP is −9.6 meV per GPa.", "A slope of under 1 eV in the volume is within the method's error, so even its sign is unsure."]}, "run_times": {"this_property": ["r²SCAN+rVV10 relaxation in a fixed cell, 11 runs (54 atoms, 72 k-points): from 39 s (1 step) to 3.5 min (10 steps) on 16 vCPUs (Intel Xeon), summing to 19 min.", "r²SCAN+rVV10 single point with band energies, 3 runs (54 atoms, 24 k-points, bands at 81 k-points): 40 to 44 s each on 16 vCPUs (Intel Xeon), summing to 2.1 min.", "Together these used 5.5 vCPU-hours."]}}